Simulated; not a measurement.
{"formula": "Ni2Rh6Pd", "space_group": "C2/m", "property": "electric field gradients and quadrupole couplings", "method": {"name": "r²SCAN", "program": "our DFT code", "known_error": "In our tests on 74 crystals, none a known magnet or with a U, 83 quadrupole couplings lay typically 10% from the measured ones, but small ones can be far off, and in four salts with nearly degenerate d orbitals Fe's Mössbauer splittings were mostly 1.6 to 3 times too large."}, "notes": ["The gradients are for atoms at rest. Vzz is the tensor's principal value of largest size. A coupling is the size of eQVzz/h, for the isotope's tabulated quadrupole moment Q (Stone, IAEA, INDC(NDS)-0833, 2021). A site's number counts its element's sites in the structure's order.", "The gradient at Pd is what is left of large parts that cancel. In our repeats of gradients over 0.3 × 10²¹ V/m² that passed our other checks, our DFT code's and VASP's sizes differed by over a quarter at 3 of 36 sites of Pd and 12 of 55 of Pt.", "The gradient at Ni is less sure than the known error says. In our repeats of gradients over 0.3 × 10²¹ V/m² that passed our other checks, our DFT code's and VASP's sizes differed by over a quarter at 17 of 48 sites of Ni and 12 of 44 of Ir, against 4% of all others.", "The gradients are those of the magnetic state, whose order, uneven filling of the orbitals or slight distortion can give a site a gradient or an asymmetry that the structure's symmetry forbids. Where it makes a site's atoms differ, the largest is given. An NQR line leaves out the hyperfine field of that order, which would split it.", "The remaining notes are on the crystal's structure and ground state.", "r²SCAN can give a metal moments that are too large, or that the real one lacks, and can choose the wrong order."], "caution": "Some of these results are doubtful; see the notes after them.", "structure": {"cell": {"a": 11.345, "b": 3.756, "c": 5.953, "beta": 108.87}, "sites": [["Ni", "4i", 0.4454, 0, 0.663], ["Rh", "4i", 0.1089, 0, 0.6571], ["Rh", "4i", 0.2246, 0, 0.3372], ["Rh", "4i", 0.3321, 0, 0.0011], ["Pd", "2a", 0, 0, 0]], "relaxed_in": "r²SCAN", "starting_structure": "a calculated one from the Alexandria database"}, "values": {"sites": {"Ni": {"Vzz_1e21_V_per_m2": 1.02, "asymmetry": 0.11, "Vzz_axis": "at 46° to its shortest bond (to Rh)", "isotope": "61Ni", "quadrupole_coupling_size_MHz": 4.01, "highest_NQR_line_MHz": 2.01}, "Rh1": {"Vzz_1e21_V_per_m2": -0.69, "asymmetry": 0.97}, "Rh2": {"Vzz_1e21_V_per_m2": -1.53, "asymmetry": 0.37}, "Rh3": {"Vzz_1e21_V_per_m2": -1.49, "asymmetry": 0.47}, "Pd": {"Vzz_1e21_V_per_m2": 0.7, "asymmetry": 0.78, "isotope": "105Pd", "quadrupole_coupling_size_MHz": 11.1, "highest_NQR_line_MHz": 3.06}}}, "ground_state": {"method": "r²SCAN", "program": "our DFT code", "energy_above_hull_meV_per_atom": 62, "magnetic_order": "ferromagnetic"}, "notes_on_the_results": {"notes": ["By Löwdin's projections, Ni's d orbitals hold 8.70 electrons, and dxy + dx²−y² − (dxz + dyz)/2 − dz² is +0.03, with z along the axis of Vzz. These counts move charge from anions to cations, so they compare only between sites with like neighbours, and to about 0.03 electron. A positive imbalance makes Vzz more positive, but uneven p orbitals, which aren't counted, often outweigh it.", "At Rh1, Rh2, Rh3 and Pd, a coarser mesh of k-points may change the gradient by up to a quarter, or by 0.04 × 10²¹ V/m² where it is small.", "Where the asymmetry is near 1, Vzz's sign and axis say little."]}, "run_times": {"this_property": ["Our DFT code, r²SCAN single point with electric field gradients, 2 runs (9 atoms, spin-polarised): 2.5 min (1,620 k-points) and 5.7 min (3,675 k-points) on 16 vCPUs (Intel Xeon).", "Our DFT code, r²SCAN single point (9 atoms, 960 k-points, spin-polarised): 73 s on 16 vCPUs (AMD EPYC).", "Together these used 2.5 vCPU-hours."]}}